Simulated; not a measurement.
{"formula": "Cs2AuBr", "space_group": "P4/mmm", "property": "vacancy", "of": {"defect": "Cs vacancy", "charge": 0}, "method": {"name": "r²SCAN+rVV10 supercell, relaxed in a fixed cell", "program": "dft", "known_error": "In 25 pure metals the vacancy's energy was 0.3 eV from the measured one on average and up to 1.1 eV off, and five vacancies other than O's in compounds with a gap were 0.2 to 1.1 eV too low; no alloy or metallic compound was checked, and of magnetic compounds only two oxides, whose O vacancies were 0.3 and 0.9 eV too high."}, "notes": ["It is in a supercell of 64 atoms that repeats every 14.7 Å.", "In the compound the chemical potential of Cs is at most its element's, and wherever it is lower, the vacancy costs less by as much.", "Only the neutral defect was calculated, though in a crystal with a gap a charged one may cost less.", "The values leave out spin–orbit coupling.", "The remaining notes are on the crystal's structure and ground state.", "In our tests on compounds of Rh, Ir, Pd, Pt or Au with oxygen or a halogen, the gap in r²SCAN+rVV10 was typically 30 to 50% narrower than HSE06's, which may itself be too wide."], "caution": "Some of these results are doubtful; see the notes after them.", "values": {"formation_energy_with_its_atom_put_in_its_element_eV": 3.78, "the_same_with_no_atom_moved_eV": 4.01, "element_as": "bcc Cs (space group Im-3m)", "change_of_net_moment_muB": null}, "structure": {"cell": {"a": 4.22, "c": 8.521}, "sites": [["Cs", "2g", 0, 0, 0.2508], ["Au", "1c", 0.5, 0.5, 0], ["Br", "1d", 0.5, 0.5, 0.5]], "relaxed_in": "r²SCAN+rVV10", "starting_structure": "a calculated one from the Alexandria database"}, "ground_state": {"method": "r²SCAN+rVV10", "program": "dft", "energy_above_hull_meV_per_atom": 9, "magnetic_order": "none"}, "notes_on_the_results": {"notes": ["Relaxing moves the nearest atoms: 4 Br by 0.11 Å outwards; 4 Au by 0.17 Å outwards; 6 Cs by 0.22 Å inwards on average.", "It has no moment in this cell, where both spins share an odd number of electrons equally, though a lone vacancy would have at least one unpaired. The crystal's gap in r²SCAN+rVV10 is 2.60 eV, and the vacancy leaves 1.0 holes in the valence band or near it. Electrons or holes crowd the band of so small a cell, and an estimate of that, 0.15 eV, has been taken off the energy. Even so, the vacancy's energy can lie 0.5 eV from a lone one's.", "Many real oxides, nitrides and halides trap a hole on one or two anions beside a cation's vacancy, and a functional without exact exchange tends to spread it. So such a vacancy's empty levels may lie much deeper in the gap, and nothing here shows that it is a shallow acceptor.", "A learned potential (PET-OMat) gave DFT its first guess, and found no other low minimum by pushing the atoms around this vacancy."]}, "run_times": {"this_property": ["The learned potential PET-OMat, relaxations of a supercell with a vacancy (63 atoms, 1 defect position): 29 s on 16 vCPUs (AMD EPYC).", "r²SCAN+rVV10 relaxation in a fixed cell, 2 runs (4 k-points): 28 s (64 atoms, 3 steps) and 45 s (63 atoms, 4 steps) on 16 vCPUs (Intel Xeon).", "r²SCAN+rVV10 single point, 4 runs (63 atoms): from 25 s (4 k-points) to 58 s (4 k-points, spin-polarised) on 16 vCPUs (Intel Xeon), summing to 2.7 min.", "r²SCAN+rVV10 single point, 2 runs (4 atoms): 6 s (64 k-points) and 7 s (128 k-points) on 4 vCPUs (Intel Xeon).", "Together these used 71 vCPU-minutes.", "Its runs, timed or not, include those on the perfect crystal, but not any shared ones behind its element's energy."]}}